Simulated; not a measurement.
{"formula": "Ba2CeCu2Te5", "space_group": "C2/m", "property": "relaxed structure and formation energy", "method": {"name": "r²SCAN+rVV10", "program": "dft", "known_error": "On compounds with a large volume per atom in our tests, it missed measured formation enthalpies by 0.06 eV per atom and volumes by 1.7% on average. Its competing phases and elements may have used any of our builds. Put on one zero, their energies agreed within 0.13 meV per atom in nine of ten, but about one magnetic run in fifty ended in another state."}, "notes": ["A learned potential took the relaxation's first steps, and DFT finished it. No distortion of lower symmetry was looked for, except any that an order of spins or orbitals brings, so the crystal may be unstable against one.", "The values with spin–orbit coupling rest on a further run, with no atom moved and the spins started along c. All the others leave it out.", "The hull is built from a list of measured and predicted phases of these elements, in the same method. Most of those were relaxed by a learned potential and then loosely by DFT, which in a few left the potential's cell as it was.", "In our tests the cohesive energies of 22 transition metals missed by 0.4 eV per atom on average, and a compound carries its elements' errors in proportion.", "The states at the Fermi level are averaged over about 0.1 eV.", "A label such as Te1 counts that element's sites, in the structure's order.", "The formation energy is relative to bcc Ba, fcc Ce, fcc Cu and trigonal Te.", "Our list of phases has no other structure of this formula, so none was compared.", "r²SCAN leaves the 4f electron of trivalent Ce at the Fermi level, which can make an insulator a metal. A partly filled 4f shell has several states in r²SCAN, and a calculation can end in one that is up to 0.1 eV per atom above the lowest.", "r²SCAN+rVV10 can give a metal moments that are too large, or that the real one lacks, and can choose the wrong order.", "The moment on Ce is the spin alone, without the orbital moment, which opposes the spin and is usually larger."], "structure": {"cell": {"a": 14.872, "b": 4.489, "c": 10.314, "beta": 114.68}, "sites": [["Ba", "4i", 0.1772, 0, 0.7023], ["Ce", "2a", 0, 0, 0], ["Cu", "4i", 0.4501, 0, 0.7171], ["Te", "2d", 0, 0.5, 0.5], ["Te", "4i", 0.1482, 0, 0.3224], ["Te", "4i", 0.3769, 0, 0.066]], "relaxed_in": "r²SCAN+rVV10", "before_relaxation": {"source": "a guess, made by putting other elements into another crystal's structure, and relaxing or resizing it with learned potentials", "space_group": "C2/m", "cell": {"a": 15.143, "b": 4.524, "c": 10.403, "beta": 115.61}, "sites": [["Ba", "4i", 0.1772, 0, 0.7032], ["Ce", "2a", 0, 0, 0], ["Cu", "4i", 0.4503, 0, 0.7148], ["Te", "2d", 0, 0.5, 0.5], ["Te", "4i", 0.1475, 0, 0.3213], ["Te", "4i", 0.3791, 0, 0.0662]]}}, "values": {"formation_energy_eV_per_atom": -1.316, "energy_above_hull_meV_per_atom": 11, "cohesive_energy_eV_per_atom": 4.27, "band_gap_eV": 0.0, "states_at_fermi_level_per_eV_per_atom": 0.72, "unenhanced_sommerfeld_coefficient_mJ_per_K2_per_mol_of_atoms": 1.71, "density_g_per_cm3": 6.26, "volume_Å3_per_atom": 31.28, "magnetic_order": "antiferromagnetic", "kind_of_order_is_decided_in_this_method": true, "net_moment_μB_per_formula_unit": 0.0, "formation_energy_with_spin_orbit_eV_per_atom": -1.314, "band_gap_with_spin_orbit_eV": 0.0, "states_at_fermi_level_with_spin_orbit_per_eV_per_atom": 0.7, "dimensions_of_bonding": 3, "is_polar": false, "nearest_neighbours_Å": {"Cu–Te": 2.61, "Ce–Te": 3.13, "Ba–Te": 3.43}, "neighbours": {"Ba": "8 Te at 3.43 to 3.76 Å", "Ce": "6 Te (2 at 3.13 and 4 at 3.15 Å) and 4 Cu at 3.51 Å [CeTe₆ octahedron]", "Cu": "4 Te (1 at 2.61, 2 at 2.62 and 1 at 2.64 Å) and 2 Ce at 3.51 Å [CuTe₄, with angles of 102, 115 and 118°]", "Te1": "2 Cu at 2.64 Å (180° apart) and 4 Ba at 3.43 Å", "Te2": "2 Cu at 2.62 Å (118° apart), 1 Ce at 3.13 Å and 3 Ba (2 at 3.52 and 1 at 3.76 Å)", "Te3": "1 Cu at 2.61 Å, 2 Ce at 3.15 Å and 3 Ba (2 at 3.61 and 1 at 3.69 Å)"}, "shortest_distances_of_other_pairs_Å": {"Ba–Cu": 4.0}, "lowest_mixture_of_other_formulas": [{"formula": "BaCeCuTe3", "space_group": "Pnma", "share_of_atoms": 0.533, "formation_energy_eV_per_atom": -1.481, "structure_is_by_analogy": true}, {"formula": "BaTe", "space_group": "Fm-3m", "share_of_atoms": 0.222, "formation_energy_eV_per_atom": -2.114, "structure_is_from": "the Materials Project"}, {"formula": "Cu5Te4", "space_group": "Pmm2", "share_of_atoms": 0.2, "formation_energy_eV_per_atom": -0.076, "structure_is_from": "our own calculations"}, {"formula": "CeTe3", "space_group": "Cmcm", "share_of_atoms": 0.044, "formation_energy_eV_per_atom": -1.173, "structure_is_from": "the Materials Project"}], "energy_above_that_mixture_meV_per_atom": 11}, "notes_on_the_results": {"notes": ["Through its 8 Te, Ba shares faces with 2 Ba, edges with 5 Ba, 3 Ce and 5 Cu, and corners with 2 Ba, 3 Ce and 3 Cu. Through its 6 Te, Ce shares edges with 6 Ba, 2 Ce and 4 Cu, and corners with 6 Ba. Through its 4 Te, Cu shares edges with 5 Ba and 2 Ce, and corners with 3 Ba and 3 Cu (Cu–Te–Cu 118 to 180°).", "The relaxed crystal is itself among the listed phases, one built by analogy with a form of Ba₂Cu₂US₅."]}, "run_times": {"relaxation_and_ground_state": ["The learned potential PET-MAD, first guess at the structure, which DFT may not use (10 atoms): 11 s on 4 vCPUs (Intel Xeon).", "r²SCAN+rVV10 single point, 2 runs (10 atoms): 12 s (108 k-points, light settings) and 18 s (36 k-points, spin-polarised) on 4 vCPUs (AMD EPYC).", "r²SCAN+rVV10 single point, 16 runs (spin-polarised): from 12 s (10 atoms, 120 k-points, light settings) to 7.3 min (40 atoms, 100 k-points) on 16 vCPUs, summing to 20 min.", "r²SCAN+rVV10 relaxation, 3 runs (spin-polarised): from 33 s (10 atoms, 120 k-points, 5 steps) to 6.2 min (40 atoms, 40 k-points, 6 steps) on 16 vCPUs (Intel Xeon), summing to 10 min.", "r²SCAN+rVV10 single point with band energies (20 atoms, 200 k-points, bands at 238 k-points, spin-polarised): 4.6 min on 16 vCPUs (Intel Xeon).", "r²SCAN+rVV10 single point with density of states (20 atoms, 36 k-points, 288-point k-mesh for the density of states, spin-polarised): 2.3 min on 16 vCPUs (Intel Xeon).", "r²SCAN+rVV10+SOC single point with density of states (20 atoms, 36 k-points, 288-point k-mesh for the density of states): 3.2 min on 16 vCPUs (AMD EPYC).", "Together these used 11 vCPU-hours."]}}